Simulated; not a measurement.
{"formula": "Mn3FeN4", "space_group": "I-42m", "property": "electric field gradients and quadrupole couplings", "method": {"name": "r²SCAN", "program": "dft", "known_error": "In our tests on 74 crystals, none a known magnet or with a U, 83 quadrupole couplings lay typically 10% from the measured ones, but small ones can be far off, and in four salts with nearly degenerate d orbitals Fe's Mössbauer splittings were mostly 1.6 to 3 times too large."}, "notes": ["The gradients are for atoms at rest. Vzz is the tensor's principal value of largest size. A coupling is the size of eQVzz/h, for the isotope's tabulated quadrupole moment Q (Stone, IAEA, INDC(NDS)-0833, 2021). A site's number counts its element's sites in the structure's order.", "The gradients are those of the magnetic state, whose order, uneven filling of the orbitals or slight distortion can give a site a gradient or an asymmetry that the structure's symmetry forbids. Where it makes a site's atoms differ, the largest is given. An NQR line leaves out the hyperfine field of that order, which would split it.", "The remaining notes are on the crystal's structure and ground state.", "r²SCAN can give a metal moments that are too large, or that the real one lacks, and can choose the wrong order.", "r²SCAN's large moments on Mn made several metals' volumes over 5% too large in our tests."], "caution": "Some of these results are doubtful; see the notes after them.", "structure": {"cell": {"a": 4.427, "c": 8.998}, "sites": [["Mn", "2a", 0, 0, 0], ["Mn", "4d", 0, 0.5, 0.25], ["Fe", "2b", 0, 0, 0.5], ["N", "8i", 0.252, 0.252, 0.377]], "relaxed_in": "r²SCAN", "starting_structure": "a calculated one from the Alexandria database"}, "values": {"sites": {"Mn1": {"Vzz_1e21_V_per_m2": -2.24, "asymmetry": 0.0, "Vzz_axis": "along c", "isotope": "55Mn", "quadrupole_coupling_size_MHz": 17.9, "highest_NQR_line_MHz": 5.36}, "Mn2": {"Vzz_1e21_V_per_m2": 0.91, "asymmetry": 0.0, "Vzz_axis": "along c", "isotope": "55Mn", "quadrupole_coupling_size_MHz": 7.25, "highest_NQR_line_MHz": 2.18}, "Fe": {"Vzz_1e21_V_per_m2": 0.18, "asymmetry": 0.0}, "N": {"Vzz_1e21_V_per_m2": -1.22, "asymmetry": 0.06, "isotope": "14N", "quadrupole_coupling_size_MHz": 0.605, "highest_NQR_line_MHz": 0.463}}}, "ground_state": {"method": "r²SCAN", "program": "dft", "energy_above_hull_meV_per_atom": 69, "magnetic_order": "ferrimagnetic"}, "notes_on_the_results": {"notes": ["By Löwdin's projections, Mn1's d orbitals hold 5.31 electrons, and dxy + dx²−y² − (dxz + dyz)/2 − dz² is −0.12, with z along the axis of Vzz; Mn2's d orbitals hold 5.31 electrons, and dxy + dx²−y² − (dxz + dyz)/2 − dz² is +0.09, with z along the axis of Vzz. These counts move charge from anions to cations, so they compare only between sites with like neighbours, and to about 0.03 electron. A positive imbalance makes Vzz more positive, but uneven p orbitals, which aren't counted, often outweigh it.", "At Fe and N, a coarser mesh of k-points may change the gradient by up to a quarter, or by 0.04 × 10²¹ V/m² where it is small."]}, "run_times": {"this_property": ["r²SCAN single point with electric field gradients, 2 runs (8 atoms, spin-polarised): 34 s (2,025 k-points) and 64 s (4,500 k-points) on 16 vCPUs (AMD EPYC).", "r²SCAN single point (8 atoms, 972 k-points, spin-polarised): 80 s on 4 vCPUs (AMD EPYC).", "Together these used 31 vCPU-minutes."]}}